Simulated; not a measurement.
{"formula": "LaPO4", "space_group": "P2_1/c", "property": "the elastic constants, and the bulk, shear and Young's moduli", "method": {"name": "small strains, starting from the crystal as relaxed in r²SCAN+D3", "program": "our DFT code", "run_in": "r²SCAN+D3", "as_run": ["Our DFT code strained the relaxed crystal, in r²SCAN+D3."], "in_general": "The cell is strained slightly along each independent direction, its atoms are relaxed, and the elastic constants are read from the stresses, in the ground state's own method and magnetic order. The moduli are Hill's means for a dense polycrystal at 0 K. They say how a perfect crystal gives at first, and nothing of when it yields or breaks. Our DFT code, VASP or ABINIT gives the forces and stresses, and our own scripts fit the constants to them. Outside our DFT code they also relax the atoms, and they correct VASP's stress for its cutoff."}, "notes": ["Our DFT code strained the relaxed crystal, in r²SCAN+D3."], "values": {"bulk_modulus_in_GPa": 120, "shear_modulus_in_GPa": 55, "Young's_modulus_in_GPa": 144}, "structure": {"cell": {"a": 6.494, "b": 7.071, "c": 8.279, "beta": 126.6}, "sites": [["La", "4e", 0.1795, 0.1603, 0.2814], ["P", "4e", 0.309, 0.6644, 0.1956], ["O", "4e", 0.1177, 0.6683, 0.6197], ["O", "4e", 0.1976, 0.5079, 0.2515], ["O", "4e", 0.3285, 0.6086, 0.0253], ["O", "4e", 0.4161, 0.2155, 0.1282]], "relaxed_in": "r²SCAN+D3", "starting_structure": "a measured one from the Crystallography Open Database"}, "notes_on_the_results": {"notes": ["Elastic constants in GPa (atoms relaxed under strains of about 1%, x along a and y in the plane of a and b): C₁₁ = 260, C₁₂ = 75.1, C₁₃ = 71.5, C₂₂ = 217, C₂₃ = 71.0, C₃₃ = 195, C₄₄ = 48.1, C₅₅ = 44.9, C₆₆ = 48.1, C₁₅ = −2.5, C₂₅ = −17.0, C₃₅ = −17.7, C₄₆ = −13.0.", "A polycrystal, by Hill's mean: bulk modulus 120 GPa, shear modulus 55.4 GPa, Young's modulus 144 GPa, Poisson's ratio 0.30."]}, "run_times": {"this_calculation": ["Our DFT code, r²SCAN+D3 relaxation in a fixed cell for the elastic constants, 9 runs (24 atoms, 60 k-points): from 10 s (1 step) to 92 s (6 steps) on 16 vCPUs, summing to 7.0 min."]}}